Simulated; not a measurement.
{"formula": "C22F14", "space_group": "P2_1/c", "property": "orbital make-up of the electronic states", "method": {"name": "r²SCAN+rVV10, with Löwdin's projections of the states", "program": "our DFT code", "known_error": "In our tests on 61 crystals, our DFT code and VASP agreed within 0.05 eV on a centre and 1 point on a share nine times in ten, but another choice of orbitals often changes a share by 10 to 60% of itself, and typically moves a centre by 0.1 eV, or by 0.3 for an early metal's d and 0.7 for a metal's p."}, "notes": ["Our DFT code projects the states on free atoms' orbitals, made orthogonal by Löwdin's method, and our own script averages over energy, so counts and shares are approximate.", "A shell's centre is the mean energy of the middle 80% of its filled states, over all its element's atoms, and its marks are the means around their 10% and 90% points. Its count includes its share of the bonds, so a formally empty shell has one too.", "Energies are from the valence-band top, and states are counted down to −12 eV. A shell may have gaps between its marks, so its centre is a mean and needn't be a level. Weight in a distant band can pull a mark far out, and the centre too.", "The shares of the highest filled and the lowest empty state are means over any states that are degenerate with them. Those within 0.3 eV can differ, since a flatter band nearby can outweigh that state.", "The rest of the states lies in shells that aren't named, such as most elements' outer s, or in no orbital, as between the atoms."], "caution": "Some of these results are doubtful; see the notes after them.", "values": {"filled_shells": {"C 2p": {"electrons_per_atom": 2.2, "centre_eV": -6.87, "lower_mark_eV": -10.5, "upper_mark_eV": -2.3}, "F 2p": {"electrons_per_atom": 5.0, "centre_eV": -7.57, "lower_mark_eV": -10.4, "upper_mark_eV": -4.8}}, "shares_within_0.3_eV_of_the_valence_band_top_percent": {"C 2p": 84, "F 2p": 15, "the rest": 1}, "shares_within_0.3_eV_of_the_conduction_band_bottom_percent": {"C 2p": 85, "F 2p": 13, "the rest": 2}, "shares_of_the_highest_filled_state_percent": {"C 2p": 85, "F 2p": 14, "the rest": 1}, "shares_of_the_lowest_empty_state_percent": {"C 2p": 84, "F 2p": 14, "the rest": 2}}, "structure": {"cell": {"a": 15.327, "b": 4.335, "c": 11.312, "beta": 91.69}, "sites": [["C", "4e", 0.015, 0.2237, 0.086], ["C", "4e", 0.0702, 0.6163, 0.4327], ["C", "4e", 0.086, 0.1166, 0.0229], ["C", "4e", 0.1418, 0.7219, 0.3691], ["C", "4e", 0.1719, 0.2239, 0.0412], ["C", "4e", 0.2262, 0.6128, 0.3872], ["C", "4e", 0.242, 0.1194, 0.9776], ["C", "4e", 0.2981, 0.7179, 0.3218], ["C", "4e", 0.3285, 0.2333, 0.9947], ["C", "4e", 0.3798, 0.6007, 0.3411], ["C", "4e", 0.3948, 0.1302, 0.9274], ["F", "4e", 0.0294, 0.0601, 0.6683], ["F", "4e", 0.1279, 0.5613, 0.7867], ["F", "4e", 0.1869, 0.0598, 0.6235], ["F", "4e", 0.288, 0.5628, 0.7397], ["F", "4e", 0.3469, 0.0491, 0.575], ["F", "4e", 0.4465, 0.702, 0.2805], ["F", "4e", 0.4743, 0.2481, 0.9399]], "relaxed_in": "r²SCAN+rVV10", "starting_structure": "a measured one from the Crystallography Open Database"}, "ground_state": {"method": "r²SCAN+rVV10", "program": "our DFT code", "energy_above_hull_meV_per_atom": 304, "magnetic_order": "none"}, "notes_on_the_results": {"notes": ["What a shell has below the lowest energy that is counted, as in the 2s bands of N, O and F, is left out, so its count can be short. That limit may run through a band here, so the marks and centres of C 2p and F 2p may depend on it.", "The remaining notes are on the crystal's structure and ground state.", "Its volume ends 6% smaller than in the measured structure from which it began. The calculation leaves out thermal and zero-point expansion.", "In r²SCAN+rVV10, a gap as narrow as this crystal's is often half the real one, or less."]}, "run_times": {"this_property": ["Our DFT code, r²SCAN+rVV10 single point with density of states (72 atoms, 63 k-points, 260-point k-mesh for the density of states): 8.5 min on 16 vCPUs (Intel Xeon)."]}}